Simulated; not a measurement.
{"formula": "Sr2Ag4In3Al", "space_group": "P-4m2", "property": "Bader charges", "method": {"name": "r²SCAN, with Bader's analysis of the density", "program": "our DFT code", "known_error": "In our tests on over 100 crystals, our DFT code's and VASP's mean charges of an element differed by 0.01 e in the median, and by about 0.3 e at most, in perchlorates, where our DFT code's match a calculation with all the electrons."}, "notes": ["Sites are numbered by element in the order of the structure's list, and are given only where an element's atoms differ by 0.05 e or more.", "A Bader charge is not an oxidation state: in a salt it's usually smaller, and in an alloy it also counts how the atoms share the space.", "Our own script averages the atoms' charges, and gives any maximum of the density on a bond between two like atoms of a non-metal or metalloid to those atoms.", "Electrons between the atoms, as in an electride, count as an atom's unless the density has a maximum there."], "structure": {"cell": {"a": 4.566, "c": 11.76}, "sites": [["Sr", "2g", 0, 0.5, 0.2544], ["Ag", "1a", 0, 0, 0], ["Ag", "1b", 0.5, 0.5, 0], ["Ag", "2g", 0, 0.5, 0.6299], ["In", "1c", 0.5, 0.5, 0.5], ["In", "2g", 0, 0.5, 0.8643], ["Al", "1d", 0, 0, 0.5]], "relaxed_in": "r²SCAN", "starting_structure": "a calculated one from the Alexandria database"}, "values": {"mean_charges_e": {"Sr": 1.4, "Ag": -0.81, "In": -0.06, "Al": 0.61}, "charges_of_unlike_sites_e": {"Ag1": -0.52, "Ag2": -0.52, "Ag3": -1.1, "In1": 0.01, "In2": -0.09}, "mean_basin_volumes_Å3": {"Sr": 20.8, "Ag": 26.7, "In": 26.1, "Al": 18.4}}, "ground_state": {"method": "r²SCAN", "program": "our DFT code", "energy_above_hull_meV_per_atom": 68, "magnetic_order": "none"}, "run_times": {"this_property": ["Our DFT code, r²SCAN single point with Bader charges (10 atoms, 384 k-points): 43 s on 4 vCPUs (AMD EPYC)."]}}